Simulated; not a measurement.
{"formula": "Os2OF8", "space_group": "C2/m", "property": "relaxed structure and formation energy", "method": {"name": "r²SCAN+rVV10", "program": "dft", "known_error": "On crystals of molecules or chains in our tests, it missed measured formation enthalpies by 0.07 eV per atom and volumes by 3% on average; but in 131 F-rich crystals, r²SCAN+rVV10, mostly without a U, made every volume smaller than the measured one, by 6% on average. Its competing phases and elements may have used any of our builds. Put on one zero, their energies agreed within 0.13 meV per atom in nine of ten, but about one magnetic run in fifty ended in another state."}, "notes": ["The values with spin–orbit coupling rest on a further run, with no atom moved and the spins started along c. All the others leave it out.", "The hull is built from a list of measured and predicted phases of these elements, in the same method. Most of those were relaxed by a learned potential and then loosely by DFT, which in a few left the potential's cell as it was.", "In our tests the cohesive energies of 22 transition metals missed by 0.4 eV per atom on average, and a compound carries its elements' errors in proportion.", "A label such as F1 counts that element's sites, in the structure's order.", "The formation energy is relative to hcp Os, O₂ molecules and F₂ molecules.", "Our list of phases has no other structure of this formula, so none was compared.", "Its gap is called direct or indirect in the zone of the magnetic cell, which is twice as large as the crystal's primitive cell and folds its bands.", "Without a U, the gap in r²SCAN+rVV10 of a compound with moments on an open d shell can be several times too narrow.", "With spin–orbit coupling a gap in r²SCAN+rVV10 is usually too narrow, so it needn't be nearer the real one than the gap without.", "The magnetic orders were compared without spin–orbit coupling, which is strong on Os, and can change which is lowest.", "r²SCAN+rVV10 can choose the wrong magnetic order, or give one to a crystal that really has none."], "values": {"formation_energy_eV_per_atom": -1.818, "energy_above_hull_meV_per_atom": 49, "cohesive_energy_eV_per_atom": 4.28, "band_gap_eV": 1.65, "gap_is_direct": false, "least_direct_gap_eV": 1.67, "density_g_per_cm3": 5.7, "volume_Å3_per_atom": 14.52, "magnetic_order": "antiferromagnetic", "kind_of_order_is_decided_in_this_method": true, "net_moment_μB_per_formula_unit": 0.0, "formation_energy_with_spin_orbit_eV_per_atom": -1.822, "band_gap_with_spin_orbit_eV": 1.41, "dimensions_of_bonding": 1, "is_polar": false, "nearest_neighbours_Å": {"Os–O": 1.8, "Os–F": 1.83}, "neighbours": {"Os": "1 O at 1.80 Å and 5 F at 1.83 to 2.04 Å [OsOF₅ octahedron, uneven bonds, angles 75 to 97°]", "O": "2 Os at 1.80 Å (180° apart)", "F1": "2 Os at 2.02 and 2.04 Å (105° apart)", "F2": "1 Os at 1.83 Å", "F3": "1 Os at 1.87 Å"}, "shortest_distances_of_other_pairs_Å": {"Os–Os": 3.22}, "lowest_mixture_of_other_formulas": [{"formula": "OsF5", "space_group": "P2_1/c", "share_of_atoms": 0.545, "formation_energy_eV_per_atom": -1.945, "structure_is_from": "the Materials Project"}, {"formula": "OsOF3", "space_group": "P2_12_12_1", "share_of_atoms": 0.455, "formation_energy_eV_per_atom": -1.774, "structure_is_by_analogy": true}], "energy_above_that_mixture_meV_per_atom": 49}, "structure": {"cell": {"a": 5.938, "b": 8.584, "c": 6.265, "beta": 89.96}, "sites": [["Os", "4i", 0.1134, 0, 0.7335], ["O", "2a", 0, 0, 0], ["F", "4i", 0.1893, 0, 0.4193], ["F", "4i", 0.4109, 0, 0.8108], ["F", "8j", 0.1127, 0.2175, 0.7126]], "relaxed_in": "r²SCAN+rVV10", "before_relaxation": {"source": "a calculated one from the Alexandria database", "space_group": "C2/m", "cell": {"a": 6.693, "b": 8.753, "c": 6.287, "beta": 90.96}, "sites": [["Os", "4i", 0.1024, 0, 0.7391], ["O", "2a", 0, 0, 0], ["F", "4i", 0.1703, 0, 0.4218], ["F", "4i", 0.3711, 0, 0.8232], ["F", "8j", 0.1041, 0.2165, 0.7148]]}}, "notes_on_the_results": {"notes": ["DFT reaches this structure both by itself and after a learned potential has taken the relaxation's first steps. No distortion of lower symmetry was looked for, except any that an order of spins or orbitals brings, so the crystal may be unstable against one.", "Through its 1 O and 5 F, Os shares an edge with 1 Os, and a corner with 1 Os (Os–O–Os 180°).", "The strongest bonds, judged by their lengths, form chains, and the shortest contact between those is F–F at 2.60 Å."]}, "run_times": {"relaxation_and_ground_state": ["The learned potential PET-MAD, first guess at the structure, which DFT may not use (11 atoms): 24 s on 4 vCPUs (Intel Xeon).", "r²SCAN+rVV10 single point, 12 runs (11 atoms): from 4 s (72 k-points, light settings) to 17 s (72 k-points, spin-polarised, light settings) on 4 vCPUs, summing to 2.4 min.", "r²SCAN+rVV10 single point, 24 runs (spin-polarised): from 4 s (22 atoms, 36 k-points, light settings) to 20 s (44 atoms, 24 k-points, light settings) on 16 vCPUs, summing to 4.2 min.", "r²SCAN+rVV10 relaxation, 14 runs (spin-polarised): from 5 s (11 atoms, 60 k-points, 2 steps) to 38 s (22 atoms, 180 k-points, 2 steps) on 16 vCPUs, summing to 4.3 min.", "r²SCAN+rVV10 single point with band energies, 4 runs (22 atoms, spin-polarised): from 10 s (24 k-points, bands at 15 k-points) to 24 s (180 k-points, bands at 10 k-points) on 16 vCPUs, summing to 72 s.", "r²SCAN+rVV10+SOC single point with band energies, 2 runs (22 atoms, 24 k-points): 28 s (with a search for the band edges over many further k-points) and 34 s (bands at 15 k-points) on 16 vCPUs (Intel Xeon).", "Together these used 3.1 vCPU-hours."]}}